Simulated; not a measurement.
{"material": "amorphous AlN", "defect": "Mo in place of Al", "method": "These results are calculated by density functional theory, in the hybrid HSE06 unless a key names another functional. The film is modelled by 6 periodic cells, with no surface, which were chosen from 12 for a low energy and a wide gap. First the learned potential PET-MAD-S 1.6 quenched them from the melt at about 100 K/ps, with springs to keep hot anions from pairing. r²SCAN then aged each by keeping whichever of over 100 local disturbances lowered it, and r²SCAN+rVV10 relaxed it to zero stress. Plain r²SCAN then relaxed its atoms once more. Each site is a random Al atom of a cell. The film only relaxes about the defect, and isn't melted or annealed with it, so an impurity that was there during growth may be bonded otherwise. Our plane-wave PAW DFT code relaxed each charge at fixed volume and spin, first in r²SCAN (500 eV) from distorted starts and from the neighbouring charges' structures, and then in HSE06 (450 eV) from the best of those, at the k-point (¼, ¼, ¼), with Γ too for the band edges. Spin–orbit coupling and zero-point motion are left out. Charged cells have Kumagai and Oba's correction, and vertical levels that of Gake et al., both in our own code, with the film's dielectric constants from perturbation theory in r²SCAN, at Γ in one to three of its cells.", "known_error": "In our tests, mostly on vacancies, H and main-group guests in oxides and nitrides, a site's thermodynamic level in HSE06 moved by 0.05 eV in VASP at the same structures (root mean square), by 0.2 in a cell four times as large, and by 0.2 with 60% more starts, which moved a mean of six sites by 0.1. Most hardly moved, and a few by 1 eV or more. Those starts moved HSE06's vertical levels by 0.4 eV, and formation energies in both HSE06 and r²SCAN by 0.2, apart from two sites in Si₃N₄. Where we compared them, HSE06's gaps of such cells lay from about 1.5 eV under measured ones (SiO₂ and AlN) to about 1 over (Nb₂O₅), so whether a level near an edge is in a real film's gap isn't settled.", "check_against_measurements": "We found no measured level of an identified defect in an amorphous nitride. In HSE06, eleven vertical levels in amorphous oxides were 0.9 eV from measured absorption, photoemission and detrapping energies (root mean square), which misses our bar of 0.6, though an absorption also has the attraction that these leave out. The error in a change was 1.2 eV, against 2.1 for predicting none. HSE06's thermodynamic levels in two silicate glasses failed against redox potentials in melts: under 80% of pairs were in order, and changes were worse than predicting none. A melt compensates each charge and these cells don't, and the errors follow the defect's charge, by about 1 eV for each unit.", "definitions": "A level is the Fermi level at which two relaxed charges are equal in energy, whatever barrier lies between them. A vertical level keeps the atoms of its first charge, and has no attraction between electron and hole. Each method's edges are its own highest filled and lowest empty levels of the same cell with nothing added. They can be tail states, and they and the film's own traps can lie on the miscoordinated atoms that a fast quench leaves. U is the level at which a charge gains an electron less that at which it loses one. It is given only at sites where every carrier is on or beside the defect, and the spin on the Mo changes in both steps with no bond between anions made or broken, so its mean needn't be the difference of the mean levels. A carrier counts as spread if under about half of it lies in a sphere of 15 atoms' volume. So small a cell can't hold a shallow, hydrogen-like state. A state with no unpaired electron is spin-restricted. Each method has its own state of each charge, which is the lowest that it found, except that one with a spread carrier has to be 0.7 eV lower to count, and one with a carrier trapped elsewhere 0.5 eV. Charges that weren't tried can be lower, as the film itself can trap further carriers. A bond is any contact within 0.45 Å of the covalent radii's sum that no third atom bridges at over 80°. Formation energies have the Fermi level at the method's own valence edge, and exchange atoms with bcc Mo and fcc Al. They leave out what the glass itself gained, where undoing the defect shows a gain. If the Mo held all the change, its formal valence would be the charge plus 3. An atom's spin or share is that in its Voronoi cell.", "charges_tried": ["+3", "+2", "+1", "0", "−1"], "site": "3 of 6", "place_angstrom": [7.0, 4.4, 2.62], "bonds_of_the_Al_that_was_there_in_r2scan": "N at 1.82, N at 1.85, N at 1.92, N at 1.94 Å", "the_host_cells_atoms_by_number_of_bonds_in_r2scan": {"Al": {"4": 52, "5": 2}, "N": {"3": 3, "4": 48, "5": 3}}, "structure_before_relaxing_made_from_the_r2scan_host": {"lattice_angstrom": [[10.705, 0.008, -0.05], [0.007, 10.596, -0.036], [-0.052, -0.034, 10.426]], "positions_angstrom": {"Al1": [0.18, 5.6, 6.19], "Al2": [9.74, 8.95, 0.03], "Al3": [0.81, 7.41, 4.49], "Al4": [8.64, 6.79, 5.51], "Al5": [7.85, 10.58, 8.71], "Al6": [9.98, 5.23, 3.28], "Al7": [3.62, 3.82, 0.92], "Al8": [1.84, 9.58, 0.05], "Al9": [10.07, 8.92, 7.12], "Al10": [5.59, 8.86, 8.34], "Al11": [6.46, 2.64, 7.84], "Al12": [5.96, 7.33, 3.9], "Al13": [3.19, 8.7, 2.7], "Al14": [0.47, 6.68, 9.17], "Al15": [4.3, 9.15, 5.43], "Al16": [2.91, 1.41, 4.51], "Al17": [7.41, 5.04, 7.98], "Al18": [2.12, 4.31, 3.84], "Al19": [-0.01, 2.29, 3.28], "Al20": [10.33, 1.39, 9.77], "Al21": [5.8, 7.03, 6.64], "Al22": [6.03, 1.78, 0.34], "Al23": [1.86, 9.56, 5.66], "Al24": [9.73, 3.55, 8.34], "Al25": [4.44, 5.4, 8.62], "Al26": [6.27, 4.8, 10.29], "Al27": [8.94, 8.24, 2.96], "Al28": [2.64, 1.92, 9.81], "Al29": [7.32, 9.58, 5.58], "Al30": [3.19, 8.3, 8.06], "Al31": [1.85, 4.06, 8.41], "Al32": [8.57, 0.94, 3.85], "Al33": [0.53, 4.23, 0.77], "Al34": [9.81, 0.95, 6.47], "Al35": [3.13, 6.24, 6.01], "Al36": [1.28, 0.94, 7.89], "Al37": [5.68, 10.45, 3.06], "Al38": [5.76, 1.91, 4.73], "Al39": [8.4, 3.54, 5.39], "Al40": [3.64, 7.24, 0.07], "Al41": [3.62, 3.23, 6.63], "Al42": [4.62, 9.96, 0.2], "Al43": [8.93, 6.2, 0.75], "Al44": [4.25, 5.97, 2.02], "Al45": [0.58, 10.03, 2.76], "Al46": [4.13, 0.78, 7.37], "Al47": [8.62, 3.26, 1.11], "Al48": [0.91, 7.22, 1.64], "Al49": [5.06, 4.71, 4.13], "Al50": [3.23, 1.11, 2.06], "Al51": [6.83, 8.67, 0.51], "Al52": [8.11, 7.39, 8.66], "Al53": [8.48, 0.32, 1.46], "N54": [9.85, 3.17, 10.23], "N55": [0.58, 10.27, 6.71], "N56": [6.72, 3.4, 0.99], "N57": [0.59, 3.99, 2.74], "N58": [9.0, 1.91, 2.27], "N59": [4.45, 5.41, 0.15], "N60": [7.79, 5.81, 9.69], "N61": [6.46, 10.6, 1.27], "N62": [7.19, 8.9, 9.14], "N63": [4.9, 6.19, 5.27], "N64": [6.61, 1.32, 9.07], "N65": [4.46, 1.24, 3.45], "N66": [10.4, 7.02, 3.04], "N67": [0.54, 9.0, 1.15], "N68": [2.75, 3.11, 5.08], "N69": [5.2, 2.13, 6.54], "N70": [2.11, 7.81, 9.44], "N71": [4.82, 8.82, 3.64], "N72": [5.82, 8.92, 6.45], "N73": [8.43, 8.01, 1.15], "N74": [1.66, 8.97, 3.89], "N75": [5.11, 8.23, 0.43], "N76": [7.69, 7.96, 4.39], "N77": [6.9, 0.4, 4.43], "N78": [9.37, 5.09, 5.05], "N79": [5.91, 5.89, 2.78], "N80": [3.18, 10.01, 1.32], "N81": [4.1, 2.0, 0.57], "N82": [2.02, 3.67, 10.25], "N83": [10.42, 1.91, 7.93], "N84": [4.74, 7.16, 8.19], "N85": [9.12, 0.07, 10.19], "N86": [3.3, 0.11, 5.81], "N87": [2.81, 7.11, 1.82], "N88": [0.28, 5.02, 7.99], "N89": [6.64, 3.56, 4.31], "N90": [1.51, 1.14, 3.07], "N91": [8.14, 3.51, 7.27], "N92": [2.87, 8.1, 6.28], "N93": [10.35, 7.49, 5.97], "N94": [7.57, 6.6, 7.03], "N95": [9.39, 10.05, 2.99], "N96": [3.17, 4.89, 7.42], "N97": [8.66, 4.9, 2.04], "N98": [3.66, 4.38, 2.74], "N99": [1.35, 0.59, 9.76], "N100": [5.85, 4.27, 8.54], "N101": [9.58, 2.03, 4.94], "N102": [4.12, 9.98, 8.68], "N103": [2.76, 2.12, 7.95], "N104": [9.89, 8.01, 8.79], "N105": [0.11, 6.04, 0.43], "N106": [8.57, 10.18, 6.89], "N107": [1.65, 5.79, 4.98], "Mo108": [7.0, 4.4, 2.62]}}, "gap_in_hse06_ev": 3.42, "gap_in_r2scan_ev": 2.65, "levels": [{"charges": "+3/+2", "above_valence_edge_in_hse06_ev": 0.28, "below_conduction_edge_in_hse06_ev": 3.14, "above_valence_edge_in_r2scan_ev": -0.2}, {"charges": "+2/+1", "above_valence_edge_in_hse06_ev": 1.17, "below_conduction_edge_in_hse06_ev": 2.26, "above_valence_edge_in_r2scan_ev": 0.69}, {"charges": "+1/0", "above_valence_edge_in_hse06_ev": 2.56, "below_conduction_edge_in_hse06_ev": 0.86, "above_valence_edge_in_r2scan_ev": 2.03}, {"charges": "0/−1", "above_valence_edge_in_hse06_ev": 3.13, "below_conduction_edge_in_hse06_ev": 0.29, "above_valence_edge_in_r2scan_ev": 2.51}], "vertical_levels": [{"from_charge": "+3", "to_charge": "+2", "above_valence_edge_in_hse06_ev": 1.06, "below_conduction_edge_in_hse06_ev": 2.36}, {"from_charge": "+2", "to_charge": "+3", "above_valence_edge_in_hse06_ev": -0.48, "below_conduction_edge_in_hse06_ev": 3.91, "notes_on_hse06": ["Here it lies within the valence band."]}, {"from_charge": "+2", "to_charge": "+1", "above_valence_edge_in_hse06_ev": 1.93, "below_conduction_edge_in_hse06_ev": 1.49}, {"from_charge": "+1", "to_charge": "+2", "above_valence_edge_in_hse06_ev": 0.42, "below_conduction_edge_in_hse06_ev": 3.01}, {"from_charge": "+1", "to_charge": "0", "above_valence_edge_in_hse06_ev": 3.54, "below_conduction_edge_in_hse06_ev": -0.12, "notes_on_hse06": ["Here it lies within the conduction band."]}, {"from_charge": "0", "to_charge": "+1", "above_valence_edge_in_hse06_ev": 1.27, "below_conduction_edge_in_hse06_ev": 2.16}, {"from_charge": "0", "to_charge": "−1", "above_valence_edge_in_hse06_ev": 3.81, "below_conduction_edge_in_hse06_ev": -0.39, "notes_on_hse06": ["Here it lies within the conduction band."]}, {"from_charge": "−1", "to_charge": "0", "above_valence_edge_in_hse06_ev": 2.02, "below_conduction_edge_in_hse06_ev": 1.4}], "u_by_charge_in_hse06_ev": {"+2": 0.89, "+1": 1.4, "0": 0.57}, "states_in_hse06": [{"charge": "+3", "unpaired_electrons": 0, "lowest_of_the_charges_tried_at_fermi_levels": "below 0.28 eV", "formation_energy_in_r2scan_ev": 2.42, "correction_included_in_hse06_ev": 2.21, "bonds_of_the_added_Mo": "N at 1.79, N at 1.84, N at 1.87, N at 1.91 Å", "other_minima": [{"uncorrected_energy_over_this_in_hse06_ev": 0.34, "unpaired_electrons": 2, "carriers": "some trapped elsewhere in the film"}], "unpaired_electrons_tried_in_either_method": [0, 2], "starts": {"HSE06": 2, "r²SCAN": 15}, "largest_force_ev_per_angstrom": 0.011, "relaxed_positions_of_atoms_that_moved_over_0.15_angstrom": {"Al39": [8.77, 3.48, 5.6], "Al49": [4.64, 4.38, 4.29], "N68": [3.17, 3.28, 4.97], "N79": [6.01, 5.99, 2.58], "N89": [6.41, 3.53, 4.16]}}, {"charge": "+2", "unpaired_electrons": 1, "carriers": "on or beside the defect", "lowest_of_the_charges_tried_at_fermi_levels": "above 0.28 eV and below 1.17 eV", "formation_energy_in_r2scan_ev": 2.22, "correction_included_in_hse06_ev": 1.12, "bonds_of_the_added_Mo": "N at 1.85, N at 1.90, N at 1.92, N at 1.98 Å", "atoms_with_most_spin": [{"atom": "Mo108", "spin": 0.75}], "other_minima": [{"uncorrected_energy_over_this_in_hse06_ev": 0.92, "unpaired_electrons": 3, "carriers": "some trapped elsewhere in the film"}], "unpaired_electrons_tried_in_either_method": [1, 3], "starts": {"HSE06": 2, "r²SCAN": 10}, "largest_force_ev_per_angstrom": 0.022, "relaxed_positions_of_atoms_that_moved_over_0.15_angstrom": {"Al49": [4.7, 4.4, 4.31], "N68": [3.19, 3.29, 4.98], "N79": [6.01, 5.97, 2.68]}}, {"charge": "+1", "unpaired_electrons": 2, "carriers": "on or beside the defect", "lowest_of_the_charges_tried_at_fermi_levels": "above 1.17 eV and below 2.56 eV", "formation_energy_in_r2scan_ev": 2.91, "correction_included_in_hse06_ev": 0.38, "bonds_of_the_added_Mo": "N at 1.90, N at 1.98, N at 1.99, N at 2.06 Å", "atoms_with_most_spin": [{"atom": "Mo108", "spin": 1.54}], "unpaired_electrons_tried_in_either_method": [0, 2], "starts": {"HSE06": 1, "r²SCAN": 10}, "largest_force_ev_per_angstrom": 0.013, "relaxed_positions_of_atoms_that_moved_over_0.15_angstrom": {"Al41": [3.72, 3.23, 6.75], "Al49": [4.71, 4.4, 4.34], "N68": [3.19, 3.29, 5.0], "N79": [5.99, 6.02, 2.65], "N89": [6.54, 3.51, 4.46]}}, {"charge": "0", "unpaired_electrons": 3, "carriers": "on or beside the defect", "lowest_of_the_charges_tried_at_fermi_levels": "above 2.56 eV and below 3.13 eV", "formation_energy_in_r2scan_ev": 4.94, "bonds_of_the_added_Mo": "N at 2.03, N at 2.04, N at 2.10, N at 2.15, N at 2.63 Å", "atoms_with_most_spin": [{"atom": "Mo108", "spin": 2.26}, {"atom": "N97", "spin": 0.11, "from_the_added_atom_angstrom": 2.0, "bonds": "Al at 1.81, Al at 1.85, Al at 1.88, Mo at 2.03 Å"}], "other_minima": [{"uncorrected_energy_over_this_in_hse06_ev": 0.11, "unpaired_electrons": 3}, {"uncorrected_energy_over_this_in_hse06_ev": 0.18, "unpaired_electrons": 1}], "unpaired_electrons_tried_in_either_method": [1, 3], "starts": {"HSE06": 3, "r²SCAN": 13}, "largest_force_ev_per_angstrom": 0.021, "relaxed_positions_of_atoms_that_moved_over_0.15_angstrom": {"Al47": [8.67, 3.28, 0.93], "N56": [6.81, 3.34, 0.76], "N58": [8.79, 2.04, 2.32], "N89": [6.53, 3.52, 4.62], "N97": [8.72, 4.9, 1.88], "Mo108": [7.1, 4.02, 2.72]}}, {"charge": "−1", "unpaired_electrons": 0, "carriers": "on or beside the defect", "lowest_of_the_charges_tried_at_fermi_levels": "above 3.13 eV", "formation_energy_in_r2scan_ev": 7.45, "correction_included_in_hse06_ev": 0.0, "bonds_of_the_added_Mo": "N at 1.82, N at 2.05, N at 2.18, N at 2.20, Al at 2.52 Å", "other_minima": [{"uncorrected_energy_over_this_in_hse06_ev": 0.08, "unpaired_electrons": 2}, {"uncorrected_energy_over_this_in_hse06_ev": 0.16, "unpaired_electrons": 4, "carriers": "some trapped elsewhere in the film"}], "unpaired_electrons_tried_in_either_method": [0, 2, 4], "starts": {"HSE06": 3, "r²SCAN": 13}, "largest_force_ev_per_angstrom": 0.022, "relaxed_positions_of_atoms_that_moved_over_0.15_angstrom": {"Al18": [1.96, 4.37, 3.81], "Al39": [8.71, 3.45, 5.54], "Al49": [4.52, 4.28, 4.09], "N68": [2.99, 3.25, 4.95], "N75": [5.11, 8.27, 0.22], "N79": [5.96, 5.97, 2.55], "N89": [7.3, 3.09, 4.41], "N98": [3.37, 4.47, 2.59], "N101": [9.77, 1.94, 4.97], "Mo108": [6.8, 4.16, 3.02]}}]}